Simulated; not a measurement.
{"formula": "CuWO4", "space_group": "P2/c", "property": "shifts of the vibrations at Γ with pressure", "method": {"name": "harmonic modes at Γ, from force constants by displacements in r²SCAN, in cells with 2% less and more volume, with the shape and atoms relaxed, in the same magnetic order", "program": "The DFT code, with our own scripts for the modes and their slopes", "known_error": "We haven't tested a magnet's slopes against measurement, but in 14 insulators without moments, half of 62 measured slopes, all under 10 cm⁻¹ per GPa, were met within 0.4."}, "notes": ["A Grüneisen parameter is −d ln ν/d ln V, and a slope is that times the frequency over the bulk modulus, both at zero pressure and 0 K.", "In our tests, two codes' Grüneisen parameters differed by up to 0.15 for lines above 170 cm⁻¹, and mostly by up to 0.4 for those from 90 to 150, and none under 90 was compared. For a line near 90 cm⁻¹ that pressure softens fast, they were −5.9 and −4.4.", "Polar modes are taken at their transverse frequencies.", "The cell's angles change too, so the axes' changes needn't add up to the volume's.", "The values leave out spin–orbit coupling.", "The remaining notes are on the crystal's structure and ground state.", "r²SCAN can choose the wrong magnetic order, or give one to a crystal that really has none."], "caution": "The crystal's structure or ground state is in some doubt; see the notes after the results.", "values": {"highest_mode_slope_cm-1_per_GPa": 1.1, "highest_mode_gruneisen_parameter": 0.17, "least_gruneisen_parameter_of_modes_from_50_cm-1": -0.76, "modes": [{"frequency_cm-1": 98, "symmetry": "Bg", "allowed_in": "Raman", "gruneisen_parameter": 3.9, "slope_cm-1_per_GPa": 2.9, "kinetic_energy_and_motion": "W 82%"}, {"frequency_cm-1": 122, "symmetry": "Bu", "allowed_in": "infrared", "gruneisen_parameter": 4.8, "slope_cm-1_per_GPa": 4.5, "kinetic_energy_and_motion": "Cu 77%"}, {"frequency_cm-1": 131, "symmetry": "Bg", "allowed_in": "Raman", "gruneisen_parameter": 3.2, "slope_cm-1_per_GPa": 3.2, "kinetic_energy_and_motion": "Cu 86%"}, {"frequency_cm-1": 132, "symmetry": "Ag", "allowed_in": "Raman", "gruneisen_parameter": 0.6, "slope_cm-1_per_GPa": 0.6, "kinetic_energy_and_motion": "W 61%, Cu 28%"}, {"frequency_cm-1": 168, "symmetry": "Bu", "allowed_in": "infrared", "gruneisen_parameter": 1.7, "slope_cm-1_per_GPa": 2.1, "kinetic_energy_and_motion": "O 94%"}, {"frequency_cm-1": 170, "symmetry": "Bg", "allowed_in": "Raman", "gruneisen_parameter": 0.67, "slope_cm-1_per_GPa": 0.9, "kinetic_energy_and_motion": "W 48%, Cu 47%"}, {"frequency_cm-1": 190, "symmetry": "Bg", "allowed_in": "Raman", "gruneisen_parameter": 0.95, "slope_cm-1_per_GPa": 1.4, "kinetic_energy_and_motion": "O 81%"}, {"frequency_cm-1": 230, "symmetry": "Ag", "allowed_in": "Raman", "gruneisen_parameter": 1.39, "slope_cm-1_per_GPa": 2.4, "kinetic_energy_and_motion": "Cu 50%, O 25%, W 25%"}, {"frequency_cm-1": 239, "symmetry": "Bg", "allowed_in": "Raman", "gruneisen_parameter": 1.4, "slope_cm-1_per_GPa": 2.5, "kinetic_energy_and_motion": "O 36%, Cu 35%, W 29%"}, {"frequency_cm-1": 239, "symmetry": "Bu", "allowed_in": "infrared", "gruneisen_parameter": -0.03, "slope_cm-1_per_GPa": -0.1, "kinetic_energy_and_motion": "Cu 47%, O 32%, W 21%"}, {"frequency_cm-1": 244, "symmetry": "Au", "allowed_in": "infrared", "gruneisen_parameter": 0.45, "slope_cm-1_per_GPa": 0.8, "kinetic_energy_and_motion": "Cu 66%, W 26%"}, {"frequency_cm-1": 269, "symmetry": "Bu", "allowed_in": "infrared", "gruneisen_parameter": -0.76, "slope_cm-1_per_GPa": -1.6, "kinetic_energy_and_motion": "O 90%"}, {"frequency_cm-1": 297, "symmetry": "Bu", "allowed_in": "infrared", "gruneisen_parameter": 0.75, "slope_cm-1_per_GPa": 1.7, "kinetic_energy_and_motion": "O 59%, Cu 26%"}, {"frequency_cm-1": 306, "symmetry": "Ag", "allowed_in": "Raman", "gruneisen_parameter": 0.79, "slope_cm-1_per_GPa": 1.9, "kinetic_energy_and_motion": "O 94%"}, {"frequency_cm-1": 315, "symmetry": "Bg", "allowed_in": "Raman", "gruneisen_parameter": 0.66, "slope_cm-1_per_GPa": 1.6, "kinetic_energy_and_motion": "O 97%"}, {"frequency_cm-1": 333, "symmetry": "Au", "allowed_in": "infrared", "gruneisen_parameter": 0.8, "slope_cm-1_per_GPa": 2.0, "kinetic_energy_and_motion": "O 88%"}, {"frequency_cm-1": 341, "symmetry": "Ag", "allowed_in": "Raman", "gruneisen_parameter": 1.04, "slope_cm-1_per_GPa": 2.7, "kinetic_energy_and_motion": "O 81%, Cu 18%"}, {"frequency_cm-1": 363, "symmetry": "Au", "allowed_in": "infrared", "gruneisen_parameter": 0.12, "slope_cm-1_per_GPa": 0.3, "kinetic_energy_and_motion": "O 96%"}, {"frequency_cm-1": 388, "symmetry": "Bg", "allowed_in": "Raman", "gruneisen_parameter": 0.82, "slope_cm-1_per_GPa": 2.4, "kinetic_energy_and_motion": "O 74%"}, {"frequency_cm-1": 428, "symmetry": "Au", "allowed_in": "infrared", "gruneisen_parameter": 1.26, "slope_cm-1_per_GPa": 4.1, "kinetic_energy_and_motion": "O 96%"}, {"frequency_cm-1": 439, "symmetry": "Ag", "allowed_in": "Raman", "gruneisen_parameter": 0.19, "slope_cm-1_per_GPa": 0.6, "kinetic_energy_and_motion": "O 97%"}, {"frequency_cm-1": 452, "symmetry": "Bu", "allowed_in": "infrared", "gruneisen_parameter": 1.43, "slope_cm-1_per_GPa": 4.9, "kinetic_energy_and_motion": "O 93%"}, {"frequency_cm-1": 495, "symmetry": "Au", "allowed_in": "infrared", "gruneisen_parameter": 1.2, "slope_cm-1_per_GPa": 4.5, "kinetic_energy_and_motion": "O 97%"}, {"frequency_cm-1": 513, "symmetry": "Bu", "allowed_in": "infrared", "gruneisen_parameter": 0.57, "slope_cm-1_per_GPa": 2.2, "kinetic_energy_and_motion": "O 90%; stretches W–O"}, {"frequency_cm-1": 517, "symmetry": "Bg", "allowed_in": "Raman", "gruneisen_parameter": 0.65, "slope_cm-1_per_GPa": 2.6, "kinetic_energy_and_motion": "O 99%"}, {"frequency_cm-1": 555, "symmetry": "Ag", "allowed_in": "Raman", "gruneisen_parameter": 0.77, "slope_cm-1_per_GPa": 3.3, "kinetic_energy_and_motion": "O 98%"}, {"frequency_cm-1": 643, "symmetry": "Bg", "allowed_in": "Raman", "gruneisen_parameter": 0.84, "slope_cm-1_per_GPa": 4.1, "kinetic_energy_and_motion": "O 97%; stretches W–O"}, {"frequency_cm-1": 672, "symmetry": "Au", "allowed_in": "infrared", "gruneisen_parameter": 0.54, "slope_cm-1_per_GPa": 2.8, "kinetic_energy_and_motion": "O 97%; stretches W–O"}, {"frequency_cm-1": 687, "symmetry": "Ag", "allowed_in": "Raman", "gruneisen_parameter": 0.72, "slope_cm-1_per_GPa": 3.8, "kinetic_energy_and_motion": "O 97%; stretches W–O"}, {"frequency_cm-1": 769, "symmetry": "Bu", "allowed_in": "infrared", "gruneisen_parameter": 0.01, "slope_cm-1_per_GPa": 0.0, "kinetic_energy_and_motion": "O 91%; stretches W–O"}, {"frequency_cm-1": 776, "symmetry": "Bg", "allowed_in": "Raman", "gruneisen_parameter": 0.48, "slope_cm-1_per_GPa": 2.8, "kinetic_energy_and_motion": "O 92%; stretches W–O"}, {"frequency_cm-1": 884, "symmetry": "Au", "allowed_in": "infrared", "gruneisen_parameter": 0.09, "slope_cm-1_per_GPa": 0.6, "kinetic_energy_and_motion": "O 98%; stretches W–O"}, {"frequency_cm-1": 912, "symmetry": "Ag", "allowed_in": "Raman", "gruneisen_parameter": 0.17, "slope_cm-1_per_GPa": 1.1, "kinetic_energy_and_motion": "O 97%; stretches W–O"}], "bulk_modulus_GPa": 131, "percent_change_of_axes_for_1_percent_of_volume": {"a": 0.52, "b": 0.13, "c": 0.41}}, "measured": ["Measured on CuWO4 (P-1): bulk modulus 139 GPa."], "structure": {"cell": {"a": 4.684, "b": 5.508, "c": 5.075, "beta": 95.3}, "sites": [["Cu", "2e", 0, 0.1641, 0.25], ["W", "2f", 0.5, 0.6853, 0.25], ["O", "4g", 0.2495, 0.1089, 0.8691], ["O", "4g", 0.2804, 0.3924, 0.4205]], "relaxed_in": "r²SCAN", "starting_structure": "a calculated one from the Materials Project"}, "ground_state": {"method": "r²SCAN", "program": "dft", "energy_above_hull_meV_per_atom": 16, "magnetic_order": "antiferromagnetic"}, "notes_on_the_results": {"notes": ["A separate calculation of its harmonic spectrum, by frozen waves, found no imaginary mode at its own wavevectors.", "The remaining notes are on the crystal's structure and ground state.", "Another structure of this formula, a measured one (COD 2101692) in space group P-1, lies 11 meV per atom below the crystal.", "Without a U, the gap in r²SCAN of a compound with moments on an open d shell can be several times too narrow."]}, "run_times": {"this_property": ["r²SCAN relaxation in a fixed cell, 7 runs (24 atoms, 144 k-points, spin-polarised): from 22 s (1 step) to 60 s (6 steps) on 16 vCPUs (AMD EPYC), summing to 5.2 min.", "r²SCAN finite-difference Γ-point phonons with their ground state, 3 runs (24 atoms, 84 k-points, spin-polarised): 33 to 38 min each on 16 vCPUs (AMD EPYC), summing to 1.7 h.", "Together these used 29 vCPU-hours."]}}